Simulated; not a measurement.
{"formula": "MnPt4CuGa2", "space_group": "P4/mmm", "property": "orbital make-up of the electronic states", "method": {"name": "r²SCAN, with Löwdin's projections of the states", "program": "our DFT code", "known_error": "In our tests on 61 crystals, our DFT code and VASP agreed within 0.05 eV on a centre and 1 point on a share nine times in ten, but another choice of orbitals often changes a share by 10 to 60% of itself, and typically moves a centre by 0.1 eV, or by 0.3 for an early metal's d and 0.7 for a metal's p."}, "notes": ["Our DFT code projects the states on free atoms' orbitals, made orthogonal by Löwdin's method, and our own script averages over energy, so counts and shares are approximate.", "A shell's centre is the mean energy of the middle 80% of its filled states, over all its element's atoms, and its marks are the means around their 10% and 90% points. Its count includes its share of the bonds, so a formally empty shell has one too.", "Energies are from the Fermi level, and states are counted down to −12 eV, or −17 for Ga 4s and Ga 4p. A shell may have gaps between its marks, so its centre is a mean and needn't be a level. Weight in a distant band can pull a mark far out, and the centre too.", "Densities of states are of both spins, and are converged to about 5%, except beside narrow peaks and in dips. Those at the Fermi level are averaged over about 0.1 eV, so beside a steep edge they take in its tail.", "The rest of the states lies in shells that aren't named, such as most elements' outer s, or in no orbital, as between the atoms. Most metals' empty p shells aren't projected on, so their neighbours' counts and shares take in part of that weight.", "These states are calculated without spin–orbit coupling, which would split Pt 5d.", "The remaining notes are on the crystal's structure and ground state.", "r²SCAN can give a metal moments that are too large, or that the real one lacks, and can choose the wrong order."], "values": {"filled_shells": {"Mn 3d": {"electrons_per_atom": 5.5, "centre_eV": -3.3, "lower_mark_eV": -5.5, "upper_mark_eV": -1.4}, "Pt 5d": {"electrons_per_atom": 9.1, "centre_eV": -3.69, "lower_mark_eV": -5.9, "upper_mark_eV": -1.4}, "Cu 3d": {"electrons_per_atom": 9.7, "centre_eV": -2.58, "lower_mark_eV": -4.5, "upper_mark_eV": -1.4}, "Ga 4s": {"electrons_per_atom": 1.2, "centre_eV": -7.79, "lower_mark_eV": -9.9, "upper_mark_eV": -2.3}, "Ga 4p": {"electrons_per_atom": 2.4, "centre_eV": -4.67, "lower_mark_eV": -7.5, "upper_mark_eV": -1.0}}, "states_at_the_fermi_level_per_eV_per_atom": 0.31, "mean_states_per_eV_per_atom_in_ranges_from_the_fermi_level": {"−1.5 to 0 eV": 0.61, "−0.3 to 0 eV": 0.33, "0 to 0.3 eV": 0.28, "0 to 1.5 eV": 0.35}, "shares_at_the_fermi_level_percent": {"Pt 5d": 39, "Ga 4p": 22, "Mn 3d": 11, "Cu 3d": 6, "Ga 4s": 5, "the rest": 17}, "states_at_the_fermi_level_per_eV_per_atom_of_its_element": {"Mn 3d": 0.27, "Pt 5d": 0.24, "Cu 3d": 0.14, "Ga 4s": 0.066, "Ga 4p": 0.26}}, "structure": {"cell": {"a": 4.509, "c": 5.653}, "sites": [["Mn", "1a", 0, 0, 0], ["Pt", "4i", 0, 0.5, 0.2513], ["Cu", "1d", 0.5, 0.5, 0.5], ["Ga", "1b", 0, 0, 0.5], ["Ga", "1c", 0.5, 0.5, 0]], "relaxed_in": "r²SCAN", "starting_structure": "a calculated one from the Open Quantum Materials Database"}, "ground_state": {"method": "r²SCAN", "program": "our DFT code", "energy_above_hull_meV_per_atom": 53, "magnetic_order": "antiferromagnetic"}, "notes_on_the_results": {"notes": ["Within 1.5 eV of the Fermi level the density of states, per eV and atom and averaged over about 0.1 eV, is highest (1.36) at −1.40 eV. Within 1.5 eV of the Fermi level it is lowest (0.25) at +0.35 eV."]}, "run_times": {"this_property": ["Our DFT code, r²SCAN single point with density of states (16 atoms, 7×7×7 k-mesh, 12×12×12 k-mesh for the density of states, spin-polarised): 43 s on 16 vCPUs (AMD EPYC)."]}}